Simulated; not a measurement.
{"formula": "Rh5Ga2Sb", "space_group": "Pbam", "property": "Bader charges", "method": {"name": "r²SCAN, with Bader's analysis of the density", "program": "our DFT code", "known_error": "In our tests on over 100 crystals, our DFT code's and VASP's mean charges of an element differed by 0.01 e in the median, and by about 0.3 e at most, in perchlorates, where our DFT code's match a calculation with all the electrons."}, "notes": ["Sites are numbered by element in the order of the structure's list, and are given only where an element's atoms differ by 0.05 e or more.", "A Bader charge is not an oxidation state: in a salt it's usually smaller, and in an alloy it also counts how the atoms share the space.", "Our own script averages the atoms' charges, and gives any maximum of the density on a bond between two like atoms of a non-metal or metalloid to those atoms.", "Electrons between the atoms, as in an electride, count as an atom's unless the density has a maximum there.", "The values leave out spin–orbit coupling."], "caution": "The crystal's structure or ground state is in some doubt; see the notes after the results.", "values": {"mean_charges_e": {"Rh": -0.42, "Ga": 0.67, "Sb": 0.75}, "charges_of_unlike_sites_e": {"Rh1": -0.41, "Rh2": -0.35, "Rh3": -0.49}, "mean_basin_volumes_Å3": {"Rh": 16.0, "Ga": 11.4, "Sb": 14.8}}, "structure": {"cell": {"a": 5.446, "b": 10.399, "c": 4.157}, "sites": [["Rh", "2a", 0, 0, 0], ["Rh", "4g", 0.1482, 0.2695, 0], ["Rh", "4h", 0.1721, 0.6113, 0.5], ["Ga", "4h", 0.121, 0.8534, 0.5], ["Sb", "2c", 0, 0.5, 0]], "relaxed_in": "r²SCAN", "starting_structure": "a calculated one from the Alexandria database"}, "ground_state": {"method": "r²SCAN", "program": "our DFT code", "energy_above_hull_meV_per_atom": 21, "magnetic_order": "ferromagnetic", "kind_of_order_is_decided_in_this_method": false}, "notes_on_the_results": {"notes": ["The remaining notes are on the crystal's structure and ground state.", "DFT often gives a metal weak moments that the real one lacks, so this one's may not be real."]}, "run_times": {"this_property": ["Our DFT code, r²SCAN single point with Bader charges (16 atoms, 378 k-points, spin-polarised): 57 s on 16 vCPUs (AMD EPYC)."]}}